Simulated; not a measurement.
{"formula": "SrHg2F8", "space_group": "I422", "property": "relaxed structure and formation energy", "method": {"name": "r²SCAN", "program": "dft", "known_error": "On oxides and halides in our tests, it missed measured formation enthalpies by 0.07 eV per atom and volumes by 1% on average. Its competing phases and elements may have used any of our builds. Put on one zero, their energies agreed within 0.13 meV per atom in nine of ten, but about one magnetic run in fifty ended in another state."}, "notes": ["A learned potential took the relaxation's first steps, and DFT finished it. No distortion of lower symmetry was looked for, except any that an order of spins or orbitals brings, so the crystal may be unstable against one.", "The values with spin–orbit coupling rest on a further run, with no atom moved and the spins started along c. All the others leave it out.", "The hull is built from a list of measured and predicted phases of these elements, in the same method. Most of those were relaxed by a learned potential and then loosely by DFT, which in a few left the potential's cell as it was.", "The formation energy is relative to fcc Sr (ferromagnetic in r²SCAN, unlike the real metal; the moments lower that metal by about 8 meV per Sr atom), solid Hg and F₂ molecules.", "Our list of phases has no other structure of this formula, so none was compared.", "Its gap is called direct or indirect in the zone of the magnetic cell, which is twice as large as the crystal's primitive cell and folds its bands.", "r²SCAN can choose the wrong magnetic order, or give one to a crystal that really has none."], "values": {"formation_energy_eV_per_atom": -2.066, "energy_above_hull_meV_per_atom": 16, "cohesive_energy_eV_per_atom": 2.95, "band_gap_eV": 1.04, "gap_is_direct": false, "least_direct_gap_eV": 1.06, "density_g_per_cm3": 5.82, "volume_Å3_per_atom": 16.63, "magnetic_order": "antiferromagnetic", "kind_of_order_is_decided_in_this_method": true, "net_moment_μB_per_formula_unit": 0.0, "formation_energy_with_spin_orbit_eV_per_atom": -2.075, "band_gap_with_spin_orbit_eV": 0.96, "dimensions_of_bonding": 3, "is_polar": false, "nearest_neighbours_Å": {"Hg–F": 2.06, "Sr–F": 2.5}, "neighbours": {"Sr": "8 F at 2.50 Å", "Hg": "4 F at 2.06 Å [HgF₄ square, angles 83 to 97°]", "F": "1 Hg at 2.06 Å and 1 Sr at 2.50 Å"}, "shortest_distances_of_other_pairs_Å": {"Hg–Hg": 3.97}, "lowest_mixture_of_other_formulas": [{"formula": "HgF4", "space_group": "P2_1/c", "share_of_atoms": 0.455, "formation_energy_eV_per_atom": -1.067, "structure_is_from": "our own calculations"}, {"formula": "HgF2", "space_group": "Fm-3m", "share_of_atoms": 0.273, "formation_energy_eV_per_atom": -1.614, "structure_is_from": "the Materials Project"}, {"formula": "SrF2", "space_group": "Fm-3m", "share_of_atoms": 0.273, "formation_energy_eV_per_atom": -4.24, "structure_is_from": "the Materials Project"}], "energy_above_that_mixture_meV_per_atom": 16}, "structure": {"cell": {"a": 5.618, "c": 11.589}, "sites": [["Sr", "2a", 0, 0, 0], ["Hg", "4d", 0, 0.5, 0.25], ["F", "16k", 0.1856, 0.2992, 0.8678]], "relaxed_in": "r²SCAN", "before_relaxation": {"source": "a calculated one from the Alexandria database", "space_group": "I422", "cell": {"a": 5.769, "c": 11.697}, "sites": [["Sr", "2a", 0, 0, 0], ["Hg", "4d", 0, 0.5, 0.25], ["F", "16k", 0.1823, 0.2988, 0.8693]]}}, "notes_on_the_results": {"notes": ["Through its 8 F, Sr shares corners with 8 Hg. Through its 4 F, Hg shares corners with 4 Sr.", "The relaxed crystal is itself among the listed phases, one from Alexandria.", "At its size, the gap in r²SCAN is typically 20 to 40% too narrow, by our tests, and can be under half the real one."]}, "run_times": {"relaxation_and_ground_state": ["The learned potential PET-MAD, first guess at the structure, which DFT may not use (11 atoms): 14 s on 4 vCPUs (AMD EPYC).", "r²SCAN single point, 9 runs: from 9 s (11 atoms, 75 k-points, light settings) to 39 s (22 atoms, 64 k-points, spin-polarised, light settings) on 4 vCPUs (Intel Xeon), summing to 3.1 min.", "r²SCAN single point, 4 runs (22 atoms, spin-polarised): from 16 s to 22 s (both of those: 64 k-points, light settings) on 16 vCPUs (Intel Xeon), summing to 72 s.", "r²SCAN relaxation (11 atoms, 5×5×5 k-mesh, spin-polarised, 5 steps): 9 s on 16 vCPUs (Intel Xeon).", "r²SCAN single point with band energies, 4 runs (22 atoms, spin-polarised): from 7 s (16 k-points, bands at 13 k-points) to 34 s (100 k-points, bands at 27 k-points) on 16 vCPUs, summing to 81 s.", "r²SCAN+SOC single point with band energies (22 atoms, 16 k-points, bands at 13 k-points): 20 s on 16 vCPUs (AMD EPYC).", "Together these used 62 vCPU-minutes."]}}